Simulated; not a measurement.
{"formula": "C20H14O4", "space_group": "P-1", "property": "refractive index and optical absorption", "method": {"name": "r²SCAN+rVV10 by independent particles, moved to HSE06's gap, without excitons, local fields, phonons or spin–orbit coupling", "program": "dft", "known_error": "In our tests on three crystals of molecules or rare-gas atoms the refractive index was 6 to 9% too high, partly because their relaxed cells are denser than the measured ones."}, "notes": ["Local fields, which are strong in a molecule or a molecular ion, would lower the index most along its bonds, and can halve the birefringence, though they hardly changed a carbonate's.", "The onsets rest on HSE06's gap, which is too narrow in such crystals, and leave out excitons, which lower a real edge and so take back much of that error, or reverse it. In our two tests, that gap lay 0.3 and 0.4 eV above the measured edge of absorption.", "Coordinates of k are in the reciprocal axes of the conventional cell.", "The remaining notes are on the crystal's structure and ground state.", "In a crystal of molecules, the gap in r²SCAN+rVV10 was typically 35 to 45% narrower than by G₀W₀ in our tests."], "caution": "The crystal's structure or ground state is in some doubt; see the notes after the results.", "values": {"refractive_index_at_long_wavelengths": 1.91, "electronic_permittivity": 3.66, "refractive_index_at_589_nm": 2.02, "refractive_index_at_589_nm_by_polarisation": {"at 44° from a": 1.63, "at 53° from b": 2.11, "at 32° from c": 2.27}, "birefringence_at_long_wavelengths": 0.507, "birefringence_at_589_nm": 0.64, "abbe_number": 9.1, "onset_of_direct_absorption_at_1_per_μm_eV": 3.14, "onset_above_band_gap_eV": 0.01, "onset_of_direct_absorption_at_10_per_μm_eV": 3.24, "direct_absorption_at_589_nm_per_μm": 0, "efficiency_of_an_ideal_solar_cell_0.5_μm_thick_by_direct_absorption_percent": 3.2}, "structure": {"cell": {"a": 7.427, "b": 7.882, "c": 12.426, "alpha": 77.15, "beta": 79.18, "gamma": 83.55}, "sites": [["C", "2i", 0.1208, 0.2964, 0.008], ["C", "2i", 0.1177, 0.2903, 0.8982], ["C", "2i", 0.041, 0.7826, 0.2422], ["C", "2i", 0.0329, 0.7707, 0.1313], ["C", "2i", 0.031, 0.7594, 0.9102], ["C", "2i", 0.1396, 0.6979, 0.5832], ["C", "2i", 0.1416, 0.7077, 0.4662], ["C", "2i", 0.2825, 0.3601, 0.0394], ["C", "2i", 0.1924, 0.8501, 0.3856], ["C", "2i", 0.1871, 0.8461, 0.2682], ["C", "2i", 0.1814, 0.8258, 0.0476], ["C", "2i", 0.2532, 0.9827, 0.5334], ["C", "2i", 0.2472, 0.9978, 0.4193], ["C", "2i", 0.1814, 0.8214, 0.9366], ["C", "2i", 0.3176, 0.1129, 0.5718], ["C", "2i", 0.3004, 0.1528, 0.3456], ["C", "2i", 0.3723, 0.2627, 0.4959], ["C", "2i", 0.3656, 0.2849, 0.3817], ["C", "2i", 0.3476, 0.8853, 0.1824], ["C", "2i", 0.4373, 0.4419, 0.2987], ["H", "2i", 0.0724, 0.261, 0.6926], ["H", "2i", 0.1027, 0.593, 0.4442], ["H", "2i", 0.0323, 0.751, 0.824], ["H", "2i", 0.2377, 0.4325, 0.1062], ["H", "2i", 0.2315, 0.3327, 0.8326], ["H", "2i", 0.3583, 0.4453, -0.0321], ["H", "2i", 0.3788, 0.251, 0.0681], ["H", "2i", 0.3304, 0.0929, 0.6592], ["H", "2i", 0.2942, 0.168, 0.2577], ["H", "2i", 0.297, 0.8672, 0.8734], ["H", "2i", 0.3393, 0.4995, 0.243], ["H", "2i", 0.4238, 0.3642, 0.5257], ["H", "2i", 0.434, 0.5947, 0.753], ["H", "2i", 0.4656, 0.5421, 0.34], ["O", "2i", 0.0937, 0.5758, 0.659], ["O", "2i", 0.1988, 0.8389, 0.6119], ["O", "2i", 0.3322, 0.8802, 0.0745], ["O", "2i", 0.5036, 0.0838, 0.8023]], "relaxed_in": "r²SCAN+rVV10", "starting_structure": "a measured one from the Crystallography Open Database"}, "ground_state": {"method": "r²SCAN+rVV10", "program": "dft", "energy_above_hull_meV_per_atom": 202, "magnetic_order": "none"}, "notes_on_the_results": {"notes": ["Every transition is moved up by 0.68 eV, which makes the least direct gap 3.13 eV, as in HSE06. That is also its band gap, to within 0.02 eV.", "The transition across r²SCAN+rVV10's least direct gap, at the zone-boundary point k = (0.5, 0, 0.5), is forbidden or nearly so: its Kane energy 2|p|²/m is under 0.01 eV. The first transition at that point whose mean Kane energy is 1 eV or more lies 0.55 eV higher.", "Some polarisation reaches 1 per μm at 3.13 eV, and at 3.61 eV all of them do, a spread of 0.48 eV. The first polarisation lies nearly perpendicular to the ab plane and the last at 29° from a, 80° apart.", "Up to 10 eV, the mean ε₂, smoothed by 0.1 eV, has peaks of 4.5 at 3.9 eV, 5.7 at 5.6 eV and 1.0 at 7.7 eV.", "Sunlight (AM1.5G) offers 1.3 mA/cm² above the band gap of 3.12 eV, of which a film 500 nm thick on a mirror, with no reflection at its front, absorbs 1.2. With only the radiative loss of a perfect absorber with that gap, a film's efficiency would be 3.2%.", "The remaining notes are on the crystal's structure and ground state.", "The crystal's relaxation moved far from the starting structure.", "Its volume ends 10% smaller than in the measured structure from which it began. The calculation leaves out thermal and zero-point expansion."]}, "run_times": {"this_property": ["HSE06 single point with band energies (76 atoms, 18 k-points, bands at 7 k-points): 41 s on 32 vCPUs (AMD EPYC).", "r²SCAN+rVV10 single point with independent-particle optics (76 atoms, 32 k-points, 292 bands, k·p interpolation between the k-points): 88 s on 16 vCPUs (Intel Xeon).", "r²SCAN+rVV10 single point with independent-particle optics (76 atoms, 32 k-points, 1 k-point for the optics, 97 empty bands): 45 s on 16 vCPUs (AMD EPYC).", "Together these used 57 vCPU-minutes."]}}